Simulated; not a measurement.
{"formula": "Ba4SrS5", "space_group": "Immm", "property": "lattice thermal conductivity", "of": {"temperature_K": 300}, "method": {"name": "the phonons' Boltzmann equation with three-phonon, four-phonon and isotope scattering, and wave-like tunnelling between branches, on forces from r²SCAN+rVV10", "program": "The DFT code, phono3py 4.13 and FourPhonon 1.3, with our own scripts for the force constants", "known_error": "In our test of r²SCAN near 300 K on 44 crystals that are bonded in three dimensions, it lay typically 13% above single crystals' measured values and 50% above polycrystals', and one in ten was off by a factor of 2."}, "notes": ["Ba and Sr are ordered here on sites with like surroundings, over which a real sample may mix them at random. The conductivity is the ordered model's. Scattering by disorder is left out, so the disordered alloy's may be several times lower, above all where it mixes unlike masses.", "The conductivity is a mean over directions, for the perfect lattice as it is at 0 K, whether or not that survives to this temperature.", "The force constants were fitted to the forces in 128 randomly displaced supercells, with Born charges found by perturbation theory with r²SCAN.", "The strongest bonds set the cubic forces' share, which says little of a loosely held atom.", "The carriers' medians are weighted by the heat that each mode carries, and that of the free path needn't be the product of the other two. These medians follow whichever modes still carry the heat, so more scattering can raise them.", "Branches are counted from the lowest at each wavevector.", "The phonons' mesh has 990 wavevectors, and a listed mode's share of the heat is that of all its equivalent wavevectors together. The modes nearest Γ also stand for the longer waves that the mesh misses, so their shares, and those of the lowest frequencies, depend on the mesh.", "Tunnelling between branches is in the conductivity, and is left out of the shares of the heat and of the medians.", "An element's sites are numbered in the order in which the structure lists them.", "Wavevectors q are in the reciprocal axes of the conventional cell.", "The remaining notes are on the crystal's structure and ground state.", "The gap in r²SCAN+rVV10 is typically 20 to 30% too narrow, by our tests."], "values": {"conductivity_W_per_m_K": 5.0, "conductivity_by_axis_W_per_m_K": {"a": 5.5, "b": 5.1, "c": 4.3}, "isotopically_pure_conductivity_W_per_m_K": 5.0, "conductivity_in_100_nm_grains_W_per_m_K": 2.7, "conductivity_by_axis_within_one_100_nm_grain_W_per_m_K": {"a": 3.0, "b": 2.9, "c": 2.1}, "frequency_below_which_heat_is_carried_in_100_nm_grains_cm-1": {"50%": 60, "90%": 115}, "percent_of_heat_by_the_lowest_three_branches_in_100_nm_grains": 55, "lattice_thermal_diffusivity_mm2_per_s": 4.0, "isochoric_heat_capacity_MJ_per_m3_K": 1.26, "heat_carriers": {"median_free_path_nm": 66, "median_speed_km_per_s": 2.1, "median_lifetime_ps": 28, "percent_of_heat_capacity_that_carries_half_the_heat": 0.78}, "frequency_below_which_heat_is_carried_cm-1": {"50%": 36, "90%": 92}, "percent_of_heat_by_frequency_cm-1": {"0 to 20": 24, "20 to 40": 30, "40 to 60": 18, "60 to 80": 15, "80 to 100": 5, "100 to 120": 4, "over 120": 4}, "percent_of_heat_by_branch": {"1": 39, "2": 19, "3": 15, "4": 5, "5": 3, "6": 3, "7 to 30": 15}, "modes_that_carry_the_most_heat": [{"branch": 1, "at": "q = (1/15, 1/11, 1/3)", "equivalent_wavevectors": 8, "frequency_cm-1": 18, "speed_km_per_s": 2.1, "lifetime_ps": 330, "percent_of_heat": 4.5}, {"branch": 2, "at": "q = (1/15, 0, 1/3)", "equivalent_wavevectors": 4, "frequency_cm-1": 15, "speed_km_per_s": 2.1, "lifetime_ps": 430, "percent_of_heat": 3.3}, {"branch": 1, "at": "q = (1/15, 0, 1/3)", "equivalent_wavevectors": 4, "frequency_cm-1": 15, "speed_km_per_s": 2.1, "lifetime_ps": 390, "percent_of_heat": 3.0}, {"branch": 1, "at": "q = (1/15, 0, 0)", "equivalent_wavevectors": 2, "frequency_cm-1": 11, "speed_km_per_s": 2.1, "lifetime_ps": 620, "percent_of_heat": 2.9}, {"branch": 2, "at": "q = (0, 1/11, 0)", "equivalent_wavevectors": 2, "frequency_cm-1": 10, "speed_km_per_s": 2.1, "lifetime_ps": 640, "percent_of_heat": 2.8}, {"branch": 1, "at": "q = (0, 0, 1/3)", "equivalent_wavevectors": 2, "frequency_cm-1": 11, "speed_km_per_s": 2.2, "lifetime_ps": 580, "percent_of_heat": 2.8}, {"branch": 1, "at": "q = (0, 1/11, 0)", "equivalent_wavevectors": 2, "frequency_cm-1": 10, "speed_km_per_s": 2.1, "lifetime_ps": 600, "percent_of_heat": 2.6}, {"branch": 3, "at": "q = (0, 0, 1/3)", "equivalent_wavevectors": 2, "frequency_cm-1": 22, "speed_km_per_s": 4.4, "lifetime_ps": 98, "percent_of_heat": 1.9}], "heat_capacity_weighted_anharmonic_linewidth_percent_of_frequency": 2.3, "cubic_forces_at_classical_thermal_displacements_percent_of_harmonic": 19, "four_phonon_percent_of_heat_carrying_phonons_scattering": 7, "tunnelling_percent_of_conductivity": 3}, "structure": {"cell": {"a": 4.46, "b": 6.33, "c": 22.366}, "sites": [["Ba", "4i", 0, 0, 0.1976], ["Ba", "4i", 0, 0, 0.4012], ["Sr", "2a", 0, 0, 0], ["S", "2d", 0.5, 0, 0.5], ["S", "4j", 0.5, 0, 0.094], ["S", "4j", 0.5, 0, 0.2988]], "relaxed_in": "r²SCAN+rVV10", "starting_structure": "a calculated one from the Alexandria database"}, "ground_state": {"method": "r²SCAN+rVV10", "program": "dft", "energy_above_hull_meV_per_atom": 12, "magnetic_order": "none"}, "notes_on_the_results": {"notes": ["The conductivity would be 8% higher without four-phonon scattering, and 1% higher in the relaxation-time approximation.", "Our own correction for the longest sound waves, which phono3py's mesh samples poorly, gives 12% of the conductivity.", "The grains' walls are taken to scatter every phonon. The conductivity in grains includes 0.17 W/(m K) of tunnelling, which was calculated again with the walls' scattering added to the modes' widths. The values by axis within one grain include tunnelling.", "Tunnelling isn't calculated again for the mean values without four-phonon scattering and with one isotope of each element, but is held at 0.17 W/(m K).", "By the fitted force constants, the lowest optical mode at Γ is 60 cm⁻¹, moving the atoms mostly along b, with 88% of its kinetic energy on Ba (64% on Ba2 and 24% on Ba1) and 12% on S; and the lowest mode of the waves that double the cell, at the zone-boundary point q = (0, 0, 1), is 31 cm⁻¹, moving the atoms mostly along b, with 83% of its kinetic energy on Ba (60% on Ba1 and 24% on Ba2) and 17% on S (13% on S3). Under 40 cm⁻¹ the fit can be off by tens of cm⁻¹, and can hide a weak instability. A mode can be low because its atoms are heavy, so these shares needn't show which atom is held most loosely.", "A separate calculation of its harmonic spectrum, by frozen waves, found no imaginary mode at its own wavevectors."]}, "run_times": {"this_property": ["Drawing of randomly displaced supercells: 1 s on 4 vCPUs (AMD EPYC).", "r²SCAN+rVV10 single point, 132 runs: from 7 s (30 atoms, 8 k-points) to 45 s (50 atoms, 8 k-points) on 16 vCPUs, summing to 28 min.", "r²SCAN DFPT permittivity and Born charges with their ground state (10 atoms, 48 k-points, further k-points of its own for the field's response): 19 s on 16 vCPUs (AMD EPYC).", "phono3py and FourPhonon, phonon Boltzmann transport with three-phonon scattering and randomly sampled four-phonon processes, after a fit of force constants to given forces (10 atoms, 990 three-phonon q-points): 4.4 min on 16 vCPUs (AMD EPYC).", "Together these used 8.8 vCPU-hours."]}}